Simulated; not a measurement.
{"formula": "Zr(H2PO4)(PO4)·2H2O", "space_group": "P2_1", "property": "Seebeck coefficient against doping and temperature", "of": {"carriers": "holes"}, "method": {"name": "Boltzmann equation at a constant relaxation time, on r²SCAN's bands with spin–orbit coupling and without rVV10", "program": "The DFT code and BoltzTraP2 26.3.1", "known_error": "In our only tests with gaps over 1 eV in r²SCAN, on three oxides and TiCoSb, whose gaps reach 2.2 eV, it fell short of all 14 measured coefficients, typically by a third. Our checks add no k-points between the lines that a note describes, so a value can occasionally be off by several times what they show, above all where many bands cross near an edge, as in a supercell."}, "notes": ["Each mass is that of one parabolic band with as many holes and the same conductivity or Seebeck coefficient.", "While one sign of carrier conducts, the coefficient depends on how the relaxation time changes with energy, and not on its length. The second set of values has scattering in proportion to the density of states, which in doped crystals missed measurements by more, nearly always falling short, and sometimes had the wrong sign.", "Doping only moves the Fermi level in the static crystal's bands, which is crude at 10²¹ per cm³. Phonon drag and polarons are left out, and whether the crystal can be so doped or so heated isn't calculated.", "The remaining notes are on the crystal's structure and ground state.", "The gap in r²SCAN+rVV10 is typically 20 to 30% too narrow, by our tests."], "caution": "Some of these results are doubtful; see the notes after them.", "structure": {"cell": {"a": 5.384, "b": 6.604, "c": 12.225, "beta": 101.04}, "sites": [["Zr", "2a", 0.1814, 0.0026, 0.369], ["H", "2a", -0.0576, 0.8523, 0.9711], ["H", "2a", 0.0051, 0.9206, 0.0948], ["H", "2a", 0.1675, 0.431, 0.2221], ["H", "2a", 0.111, 0.5953, 0.1274], ["H", "2a", 0.3535, 0.9218, 0.0385], ["H", "2a", 0.4847, 0.5933, 0.1855], ["P", "2a", 0.245, 0.5037, 0.4423], ["P", "2a", 0.3814, 0.4095, 0.8087], ["O", "2a", 0.0825, 0.4995, 0.5321], ["O", "2a", 0.1157, 0.4955, 0.775], ["O", "2a", 0.0649, 0.8334, 0.041], ["O", "2a", 0.1859, 0.3187, 0.3652], ["O", "2a", 0.1864, 0.6916, 0.3693], ["O", "2a", 0.2137, 0.4761, 0.1526], ["O", "2a", 0.3553, 0.175, 0.7958], ["O", "2a", 0.4678, 0.466, 0.9345], ["O", "2a", 0.4296, -0.0066, 0.257], ["O", "2a", 0.4752, 0.0027, 0.502]], "relaxed_in": "r²SCAN+rVV10", "starting_structure": "a measured one from the Crystallography Open Database"}, "values": {"net_doping_per_cm3": [1e+18, 1e+19, 1e+20, 1e+21], "seebeck_coefficient_microvolt_per_K": {"300 K": [726, 528, 331, 144], "600 K": [800, 601, 403, 208], "900 K": [830, 631, 433, 234]}, "seebeck_coefficient_with_scattering_by_density_of_states_microvolt_per_K": {"300 K": [704, 506, 308, 124], "600 K": [777, 579, 381, 188], "900 K": [815, 616, 418, 222]}, "seebeck_coefficient_by_axis_microvolt_per_K": {"best conducting": {"300 K": [730, 531, 334, 142], "600 K": [790, 592, 394, 196], "900 K": [815, 617, 418, 218]}, "second": {"300 K": [710, 512, 316, 156], "600 K": [841, 643, 446, 259], "900 K": [878, 679, 481, 282]}, "third": {"300 K": [797, 599, 399, 184], "600 K": [831, 633, 434, 230], "900 K": [978, 780, 582, 396]}}, "conductivity_over_relaxation_time_1e18_per_ohm_m_s": {"300 K": [0.0041, 0.041, 0.41, 4.0], "600 K": [0.004, 0.04, 0.4, 4.0], "900 K": [0.0038, 0.038, 0.38, 3.7]}, "conductivity_over_relaxation_time_by_axis_1e18_per_ohm_m_s": {"best conducting": {"300 K": [0.01, 0.1, 1.0, 10], "600 K": [0.0098, 0.098, 0.98, 9.6], "900 K": [0.0088, 0.088, 0.87, 8.4]}, "second": {"300 K": [0.002, 0.02, 0.2, 1.7], "600 K": [0.0022, 0.022, 0.22, 2.3], "900 K": [0.0026, 0.026, 0.26, 2.7]}, "third": {"300 K": [3.3e-06, 3.3e-05, 0.00034, 0.0047], "600 K": [4.6e-06, 4.6e-05, 0.00046, 0.0049], "900 K": [6.2e-06, 6.2e-05, 0.00063, 0.0067]}}, "fermi_level_below_the_valence_band_top_eV": {"300 K": [-0.16, -0.1, -0.04, 0.04], "600 K": [-0.37, -0.25, -0.13, 0.01], "900 K": [-0.59, -0.41, -0.23, -0.04]}, "conductivity_mass_in_electron_masses": {"300 K": [6.9, 6.9, 6.9, 7.0], "600 K": [7.0, 7.0, 7.0, 7.1], "900 K": [7.4, 7.4, 7.4, 7.6]}, "seebeck_mass_in_electron_masses": {"300 K": [6.1, 6.1, 6.0, 5.8], "600 K": [5.4, 5.4, 5.3, 5.1], "900 K": [4.5, 4.5, 4.5, 4.3]}, "highest_power_factor_over_relaxation_time_1e10_W_per_m_K2_s": {"300 K": 8.4, "600 K": 17, "900 K": 20}, "doping_at_that_power_factor_per_cm3": {"300 K": 9e+20, "600 K": 1e+21, "900 K": 1e+21}, "seebeck_coefficient_at_that_power_factor_microvolt_per_K": {"300 K": 150, "600 K": 208, "900 K": 234}, "gap_of_these_bands_eV": 5.29}, "ground_state": {"method": "r²SCAN+rVV10", "program": "dft", "energy_above_hull_meV_per_atom": 14, "magnetic_order": "none"}, "notes_on_the_results": {"notes": ["The holes are so heavy that they may hop rather than move in bands, which the calculation assumes.", "The bands have a gap of 5.29 eV, against a gap of 5.32 eV without spin–orbit coupling.", "Within 0.3 eV of their top, the valence bands have maxima at Γ (one valley), at the zone-boundary point k = (0.5, 0, 0) (one valley, 0.07 eV lower), at the zone-boundary point k = (0, 0.5, 0) (one valley, 0.14 eV lower), at the zone-boundary point k = (0, 0, 0.5) (one valley, 0.17 eV lower) and further off at other points. Here k is in the reciprocal axes of the conventional cell. Valleys with a barrier of under 15 meV between them count as one. Where two bands cross, the interpolation can make the crossing look like a valley.", "The sums count the calculated bands' states within 1.2 eV of the band edges, with BoltzTraP2's limit on the Fermi function's argument (fd._FD_XMAX) set to 60. For the second set, our script finds the mean squared velocity at each energy in bins of 0.005 meV, on up to eight randomly shifted k-meshes.", "BoltzTraP2 interpolated the bands from 1,089 k-points that symmetry leaves distinct, and misses further points near the edges by about 1 meV. The crystal's lattice planes lie up to 12.0 Å apart, so each k-point near a band edge was put on a line of 16 across the zone, at right angles to those planes. As a check, the sums were repeated with lines of half as many, and with a Fourier series that is smoother from one line to the next, each time with other random shifts. That changes the given tables of Seebeck coefficients and conductivities by 3% or less, with a coefficient's size taken as at least 86 μV/K and at most 500.", "The values without an axis are for grains of all orientations side by side. In so low a symmetry the axes are the conductivity's principal ones, which are found anew at each doping and temperature. It can conduct under 5% as well along the third as it does at best, so the coefficient there is of little use.", "The highest power factor is sought among the dopings of 10¹⁷ to 10²¹ per cm³ that give the coefficient the carriers' own sign, and leave the Fermi level within 0.5 eV of the gap. At 600 and 900 K it is still rising at one of those limits.", "The remaining notes are on the crystal's structure and ground state.", "The crystal's relaxation moved far from the starting structure."]}, "run_times": {"this_property": ["r²SCAN single point, 2 runs (38 atoms): 14 s (24 k-points) and 34 s (96 k-points) on 4 vCPUs (AMD EPYC 9R45).", "r²SCAN single point with band energies (38 atoms, 24 k-points, bands at 76 k-points): 22 s on 16 vCPUs (AMD EPYC).", "r²SCAN single point with band energies (38 atoms, 24 k-points, bands at 32 k-points): 27 s on 4 vCPUs (AMD EPYC 9R45).", "r²SCAN+SOC single point with band energies, 2 runs (38 atoms, 24 k-points): 57 s (bands at 33 k-points) and 2.1 min (bands at 100 k-points) on 16 vCPUs (Intel Xeon).", "r²SCAN+SOC single point with band energies, 5 runs (38 atoms, 24 k-points, bands at 198 k-points): 3.6 to 7.8 min each on 16 vCPUs (Intel Xeon), summing to 29 min.", "BoltzTraP2, band interpolation and Boltzmann transport, 3 runs (38 atoms, 40 bands): from 61 s (549 irreducible k-points) to 88 s (1,089 irreducible k-points) on 4 vCPUs (AMD EPYC), summing to 3.8 min.", "BoltzTraP2, band interpolation and search for valleys (38 atoms, 40 bands, 105 irreducible k-points): 3 s on 4 vCPUs (Intel Xeon).", "Together these used 9.0 vCPU-hours."]}}